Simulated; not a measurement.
{"formula": "C15H13BrO3S", "space_group": "P2_1", "property": "Bader charges", "method": {"name": "r²SCAN+rVV10, with Bader's analysis of the density", "program": "our DFT code", "known_error": "In our tests on over 100 crystals, our DFT code's and VASP's mean charges of an element differed by 0.01 e in the median, and by about 0.3 e at most, in perchlorates, where our DFT code's match a calculation with all the electrons."}, "notes": ["Sites are numbered by element in the order of the structure's list, and are given only where an element's atoms differ by 0.05 e or more.", "A Bader charge is not an oxidation state: in a salt it's usually smaller, and in an alloy it also counts how the atoms share the space.", "Our own script averages the atoms' charges, and gives any maximum of the density on a bond between two like atoms of a non-metal or metalloid to those atoms."], "caution": "The crystal's structure or ground state is in some doubt; see the notes after the results.", "structure": {"cell": {"a": 5.118, "b": 8.983, "c": 14.758, "beta": 94.41}, "sites": [["C", "2a", 0.0142, 0, 0.3704], ["C", "2a", 0.0466, 0.5715, 0.3553], ["C", "2a", 0.0781, 0.6662, 0.1754], ["C", "2a", 0.0878, 0.7234, 0.0888], ["C", "2a", 0.1608, 0.4608, 0.7083], ["C", "2a", 0.2141, 0.1152, 0.362], ["C", "2a", 0.2565, 0.7141, 0.2459], ["C", "2a", 0.2855, 0.2115, 0.2947], ["C", "2a", 0.2769, 0.8293, 0.0703], ["C", "2a", 0.3685, 0.3709, 0.699], ["C", "2a", 0.4041, 0.7761, 0.5908], ["C", "2a", 0.4491, 0.8206, 0.2281], ["C", "2a", 0.4557, 0.8764, 0.1393], ["C", "2a", 0.4712, 0.9817, 0.9632], ["C", "2a", 0.5026, 0.3023, 0.3209], ["H", "2a", 0.0497, 0.1858, 0.966], ["H", "2a", 0.0694, 0.0844, 0.8117], ["H", "2a", 0.0443, 0.4671, 0.3173], ["H", "2a", 0.0809, 0.5478, 0.4274], ["H", "2a", 0.1405, 0.1293, 0.6577], ["H", "2a", 0.1168, 0.5037, 0.7737], ["H", "2a", 0.2436, 0.8306, 0.5517], ["H", "2a", 0.3335, 0.4334, 0.0229], ["H", "2a", 0.4003, 0.3323, 0.631], ["H", "2a", 0.3985, 0.4591, 0.8736], ["H", "2a", 0.4186, 0.8844, 0.7231], ["H", "2a", 0.4417, 1.0071, 0.8911], ["H", "2a", 0.4576, 0.084, 1.0029], ["O", "2a", -0.0028, 0.4374, 0.5553], ["O", "2a", 0.2579, 0.664, 0.3322], ["O", "2a", 0.2717, 0.8788, 0.9827], ["S", "2a", 0.4215, 0.1422, 0.4589], ["Br", "2a", 0.1119, 0.2394, 0.1779]], "relaxed_in": "r²SCAN+rVV10", "starting_structure": "a measured one from the Crystallography Open Database"}, "values": {"mean_charges_e": {"C": 0.15, "H": 0.07, "O": -1.18, "S": 0.38, "Br": -0.06}, "charges_of_unlike_sites_e": {"C1": 1.01, "C2": 0.43, "C3": -0.01, "C4": -0.02, "C5": -0.04, "C6": -0.2, "C7": 0.54, "C8": -0.08, "C9": 0.5, "C10": -0.04, "C11": -0.29, "C12": 0.02, "C13": -0.02, "C14": 0.47, "C15": 0.04, "H1": 0.06, "H2": 0.06, "H3": 0.03, "H4": 0.11, "H5": 0.04, "H6": 0.06, "H7": 0.18, "H8": 0.04, "H9": 0.11, "H10": 0.06, "H11": 0.07, "H12": 0.05, "H13": 0.03}, "mean_basin_volumes_Å3": {"C": 9.9, "H": 6.3, "O": 15.4, "S": 24.2, "Br": 35.8}}, "ground_state": {"method": "r²SCAN+rVV10", "program": "our DFT code", "energy_above_hull_meV_per_atom": 263, "magnetic_order": "none"}, "notes_on_the_results": {"notes": ["The remaining notes are on the crystal's structure and ground state.", "Its volume ends 6% smaller than in the measured structure from which it began. The calculation leaves out thermal and zero-point expansion.", "In our tests on crystals of molecules, so narrow a gap in r²SCAN+rVV10 was typically 25 to 40% narrower than HSE06's, which may itself be too narrow."]}, "run_times": {"this_property": ["Our DFT code, r²SCAN+rVV10 single point with Bader charges (66 atoms, 60 k-points): 42 s on 16 vCPUs (AMD EPYC)."]}}